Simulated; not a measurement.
{"series": "Fluorite oxides with 1 Mg on cation sites and 1 anion vacancy, in a cell of 32 formula units, as a (111) film at +3% strain", "what_changes": "the host", "about": "These values are gathered from the members' own records, and the series may have further members that aren't given here. A pair of members is compared in the methods that have both. The methods disagree on it if two put it in opposite orders, each by more than any stated margin, and it's otherwise too close to tell if one is within that margin. Signs are counted likewise. A percentage is null where the mean size is within the margin. Agreement between methods doesn't show that they're right.", "quantities": [{"quantity": "the monoclinic (P2₁/c) phase's energy over that of the polar phase in the film's named orientation, in meV per formula unit"}, {"quantity": "the tetragonal (P4₂/nmc) phase's energy over that of the polar phase in the film's named orientation, in meV per formula unit"}, {"quantity": "the best-oriented polar phase's energy over that of the polar phase in the film's named orientation, in meV per formula unit"}, {"quantity": "the polar phase's gap, in eV", "methods_and_checks": ["DFT, from structures that the learned potential PET-MAD proposed. Each semilocal functional has its own relaxations, and any other method is a single point on those of r²SCAN+rVV10. A film is a bulk cell, strained from its own composition's stress-free polar phase. The gap counts a defect's level. The nearest checks against measurements follow. The HSE06 gap, against a film of Hf0.5Zr0.5O2: 6% too high on 1 value (mark 10%). This met our marks."], "members": [{"member": "Hf0.5Zr0.5O2"}, {"member": "HfO2"}, {"member": "ZrO2", "note": "Its own record lists a doubt. The cell that is listed as the polar phase is strongly distorted, and lies 25% of the way to the tetragonal phase."}], "agreement": {"margin": 0.03, "all methods": {"on_each_member's_sign": {"agree": 3, "disagree": 0}, "on_each_pair's_order": {"agree": 2, "disagree": 1}}}}, {"quantity": "the barrier to uniform reversal across the cation planes, in meV per formula unit"}, {"quantity": "the barrier on the lowest free path found, in meV per formula unit"}, {"quantity": "the polarisation that reverses across the cation planes, in μC/cm²", "methods_and_checks": ["DFT, from structures that the learned potential PET-MAD proposed. Each semilocal functional has its own relaxations, and any other method is a single point on those of r²SCAN+rVV10. A film is a bulk cell, strained from its own composition's stress-free polar phase. The nearest checks against measurements follow, for r²SCAN+rVV10. The polarisation by the tetragonal route, against spontaneous ones inferred from Y-doped HfO2 films: 12% off on 3 values (mark 20%). This met our marks. That polarisation, against √3 times the remanent one of (111) HfO2 films with Ce, Y or Zr: 2.1 times as large on 5 values (mark 20%); the changes are 46% off; 2 of 2 go the right way. This missed our marks. A remanent value counts only the part of a film that is polar and switches."], "members": [{"member": "Hf0.5Zr0.5O2"}, {"member": "HfO2"}, {"member": "ZrO2", "note": "Its own record lists a doubt. The cell that is listed as the polar phase is strongly distorted, and lies 25% of the way to the tetragonal phase."}]}]}